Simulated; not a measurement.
{"formula": "RbBiGeS4", "space_group": "P2_1/c", "property": "the band gap in LAK, TASK, mTASK or HLE17, semilocal stand-ins for a hybrid", "method": {"name": "a meta-GGA made for gaps, starting from the crystal as relaxed in r²SCAN+rVV10", "program": "VASP 6.6.1", "settings": {"functional": "HLE17"}, "run_in": "HLE17", "in_general": "Each meta-GGA is self-consistent on the ground state's structure and magnetic order, without spin–orbit coupling. Against measured gaps, our mean signed errors for s–p semiconductors and for insulators over 4.5 eV were: TASK +0.1 and −0.5 eV, mTASK +0.4 and +0.5, LAK −0.2 and −2.4, HLE17 −0.3 and −1.7, and r²SCAN −0.6 and −2.5. All were low for oxides with empty d shells, and TASK averaged −0.7 in oxides and fluorides. VASP gives the levels, and our own scripts find the band edges. Any check in GPAW calls Libxc through a wrapper of our own for LAK and HLE17, and makes some of its PAW files afresh.", "caveats": ["HLE17's authors scaled its exchange and correlation empirically, partly to match semiconductors' measured band gaps, and this crystal may have been among those used."]}, "values": {"band_gap_in_HLE17_in_eV": 2.35, "excess_of_the_least_direct_gap_over_the_band_gap_in_HLE17_in_eV": 0.05}, "structure": {"cell": {"a": 6.57, "b": 6.784, "c": 17.804, "beta": 108.32}, "sites": [["Rb", "4e", 0.225, 0.2505, 0.466], ["Bi", "4e", 0.2626, 0.2052, 0.2205], ["Ge", "4e", 0.2936, 0.7306, 0.8413], ["S", "4e", 0.0859, 0.7527, 0.4167], ["S", "4e", 0.0858, 0.6734, 0.7174], ["S", "4e", 0.4735, 0.5124, 0.1355], ["S", "4e", 0.5025, 0.0037, 0.1445]], "relaxed_in": "r²SCAN+rVV10", "starting_structure": "a measured one from the Crystallography Open Database"}, "notes_on_the_results": {"notes": ["Band gap in HLE17, by VASP, on the structure that r²SCAN+rVV10 gave: 2.35 eV, indirect, from Γ to the zone-boundary point k = (0.5, 0, 0). The least direct gap is 2.40 eV, at the zone-boundary point k = (0.5, 0, 0). Here k is in the reciprocal axes of the conventional cell.", "Band gap in r²SCAN+rVV10 itself, by our DFT code in the ground state: 2.11 eV, indirect, from a point near k = (0.21, 0.17, −0.46) to the zone-boundary point k = (0.5, 0, 0)."]}, "run_times": {"this_calculation": ["VASP, HLE17 ground state and band-edge search (28 atoms, 12 k-points): 51 min on 16 vCPUs (AMD EPYC)."]}}